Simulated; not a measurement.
{"formula": "Ba4Ru3O10", "space_group": "Cmce", "property": "relaxed structure and formation energy", "method": {"name": "r²SCAN", "program": "dft", "known_error": "On oxides and halides in our tests, it missed measured formation enthalpies by 0.07 eV per atom and volumes by 1% on average. Its competing phases and elements may have used one too. Put on one zero, their energies agreed within 0.13 meV per atom in nine of ten, but about one magnetic run in fifty ended in another state."}, "notes": ["A learned potential took the relaxation's first steps, and DFT finished it. No distortion of lower symmetry was looked for, except any that an order of spins or orbitals brings, so the crystal may be unstable against one.", "The hull is built from a list of measured and predicted phases of these elements, in the same method. Most of those were relaxed by a learned potential and then loosely by DFT, which in a few left the potential's cell as it was.", "In our tests the cohesive energies of 22 transition metals missed by 0.4 eV per atom on average, and a compound carries its elements' errors in proportion.", "A label such as Ba1 counts that element's sites, in the structure's order.", "The formation energy is relative to bcc Ba, hcp Ru and O₂ molecules.", "The calculation leaves out spin–orbit coupling, which is strong on Ru, and can change or remove the moments, and with them the order and any gap.", "r²SCAN can choose the wrong magnetic order, or give one to a crystal that really has none."], "caution": "Some of these results are doubtful; see the notes after them.", "structure": {"cell": {"a": 5.78, "b": 13.27, "c": 13.106}, "sites": [["Ba", "8f", 0, 0.0352, 0.3619], ["Ba", "8f", 0, 0.2385, 0.1112], ["Ru", "4a", 0, 0, 0], ["Ru", "8f", 0, 0.124, 0.8509], ["O", "8e", 0.25, 0.3777, 0.25], ["O", "8f", 0, 0.0338, 0.1533], ["O", "8f", 0, 0.2319, 0.3535], ["O", "16g", 0.2295, 0.1115, 0.9638]], "relaxed_in": "r²SCAN", "before_relaxation": {"source": "a calculated one from the Materials Project", "space_group": "Cmce", "cell": {"a": 5.823, "b": 13.325, "c": 13.107}, "sites": [["Ba", "8f", 0, 0.0352, 0.3616], ["Ba", "8f", 0, 0.2403, 0.1118], ["Ru", "4a", 0, 0, 0], ["Ru", "8f", 0, 0.1233, 0.8515], ["O", "8e", 0.25, 0.3796, 0.25], ["O", "8f", 0, 0.034, 0.1518], ["O", "8f", 0, 0.2334, 0.353], ["O", "16g", 0.2308, 0.1099, 0.9651]]}}, "values": {"formation_energy_eV_per_atom": -2.164, "energy_above_hull_meV_per_atom": 0, "cohesive_energy_eV_per_atom": 5.43, "band_gap_eV": 0.44, "gap_is_direct": false, "least_direct_gap_eV": 0.47, "density_g_per_cm3": 6.69, "volume_Å3_per_atom": 14.78, "magnetic_order": "antiferromagnetic", "kind_of_order_is_decided_in_this_method": true, "net_moment_μB_per_formula_unit": 0.0, "dimensions_of_bonding": 3, "is_polar": false, "nearest_neighbours_Å": {"Ru–O": 1.91, "Ba–O": 2.61}, "neighbours": {"Ba1": "10 O at 2.61 to 2.95 Å", "Ba2": "10 O at 2.72 to 3.18 Å [1 more O at 3.40 Å]", "Ru1": "6 O (4 at 2.04 and 2 at 2.06 Å) and 2 Ru at 2.55 Å [RuO₆ octahedron, angles 81 to 99°]", "Ru2": "6 O at 1.91 to 2.10 Å and 1 Ru at 2.55 Å [RuO₆ octahedron, angles 83 to 95°]", "O1": "2 Ru at 1.96 Å (179° apart) and 4 Ba (2 at 2.93 and 2 at 2.97 Å)", "O2 and O4": "2 Ru at 1.99 to 2.10 Å (76 to 79° apart) and 4 Ba at 2.72 to 2.95 Å", "O3": "1 Ru at 1.91 Å and 4 Ba (1 at 2.61, 2 at 2.93 and 1 at 3.18 Å)"}, "shortest_distances_of_other_pairs_Å": {"Ba–Ru": 3.44, "Ba–Ba": 3.74}, "lowest_mixture_of_other_formulas": [{"formula": "BaRuO3", "space_group": "P6_3/mmc", "share_of_atoms": 0.588, "formation_energy_eV_per_atom": -2.047, "structure_is_from": "the Materials Project"}, {"formula": "Ba2RuO4", "space_group": "I4/mmm", "share_of_atoms": 0.412, "formation_energy_eV_per_atom": -2.298, "structure_is_from": "the Materials Project"}], "energy_above_that_mixture_meV_per_atom": -13}, "measured": ["The measured magnetic order is antiferromagnetic, with only the Ru at the trimers' ends ordered, at low temperature (quoted by Skaggs et al., Chemistry of Materials, 2024).", "The measured ordered moment of its Ru atoms is about 1 μB, the largest, on the Ru at the trimers' ends (quoted by Skaggs et al., Chemistry of Materials, 2024).", "The measured Néel temperature is about 105 K (quoted by Skaggs et al., Chemistry of Materials, 2024).", "A real order can be non-collinear, or repeat over a longer distance than any of the few arrangements that are calculated.", "An ordered moment that is measured by neutrons includes the orbital part, and in an antiferromagnet is lowered by zero-point fluctuations of the spins, while a calculated one is the spin within a sphere."], "notes_on_the_results": {"notes": ["Through its 10 O, Ba1 shares faces with 6 Ba and 5 Ru, edges with 2 Ba, and corners with 6 Ba and 4 Ru. Through its 10 O, Ba2 shares faces with 5 Ba and 4 Ru, edges with 4 Ba and 1 Ru, and corners with 6 Ba and 3 Ru. Through its 6 O, Ru1 shares faces with 6 Ba and 2 Ru, and corners with 6 Ba. Through its 6 O, Ru2 shares faces with 6 Ba and 1 Ru, an edge with 1 Ba, and corners with 4 Ba and 2 Ru (Ru–O–Ru 179°).", "Another structure of this formula, one from the Materials Project in space group P2_1/c, is level with the crystal, and has nearly the same volume.", "The relaxed crystal is itself among the listed phases, one from the Materials Project, and the Materials Project or the COD lists a sample in its space group.", "The band gap is indirect, from the zone-boundary point k = (0, 1, 0) to a point near k = (0.4, 0, 0). The least direct gap lies at a point near k = (0.41, 0, 0). Here k is in the reciprocal axes of the conventional cell.", "Without a U, the gap in r²SCAN of a compound with moments on an open d shell can be several times too narrow."]}, "run_times": {"relaxation_and_ground_state": ["The learned potential PET-MAD, first guess at the structure, which DFT may not use (34 atoms): 12 s on 4 vCPUs (AMD EPYC).", "r²SCAN single point, 19 runs: from 11 s (34 atoms, 81 k-points, light settings) to 3.3 min (68 atoms, 54 k-points, spin-polarised, light settings) on 16 vCPUs, summing to 13 min.", "r²SCAN relaxation, 2 runs (34 atoms, spin-polarised): 76 s (80 k-points, 10 steps) and 2.5 min (48 k-points, 6 steps) on 16 vCPUs.", "r²SCAN single point with band energies, 2 runs (34 atoms, 80 k-points, spin-polarised): 72 s (bands at 24 k-points) and 2.0 min (bands at 72 k-points) on 16 vCPUs (AMD EPYC).", "Together these used 5.4 vCPU-hours."]}}